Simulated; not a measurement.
{"material": "amorphous SiO₂/largely crystalline HfO₂ with an oxide layer of 75% Ga and 25% Tl", "family": "dipole layers between amorphous silica and largely crystalline hafnia", "design": {"dopant": "Tl", "codopant": "Ga", "share": 75}, "added_cations_1e14_per_cm2": {"Ga": 5.44, "Tl": 1.81}, "method": "Learned potentials made this structure. NEP89 quenched the two films, and PET-MAD relaxed them, and then, with every mass set to 25 u, melted the middle of the stack at 5000 K, held it at 3200 K for 4.5 ps, cooled it to 1400 K in 9 ps and then to 100 K, and relaxed it. r²SCAN at 500 eV (PAW, Γ point, dipole correction) then relaxed it for up to 12 steps, towards 0.12 eV/Å. Atoms tagged 0 stayed where the potentials put them, and those tagged 2 moved as one body. The undoped stacks' and crystalline oxides' values were calculated beforehand in the DFT code, with the same PAW files. A threshold shift is the vacuum step of a blank, which is the same stack with a layer of HfO₂, less this stack's.", "check_against_measurements": "This method missed its check: for six elements, differences between mean shifts were 0.32 V off, where 0.25 was allowed and predicting no change gives 0.44. That supports a large change's direction, and not its size. The other quantities are unchecked. No measured shift was compared for Ga. No measured shift was compared for Tl.", "limits": "There is no silicon channel, gate metal or fixed charge, and the layer was put at the interface by hand. The potentials have no explicit long-range electrostatics. PET-MAD's energies favour large dipoles more than r²SCAN's do, so it probably exaggerates differences between layers. The slab's free faces can set its gap. The melt's height is fixed by an assumed volume for each oxide, which the added thickness mostly repeats.", "note": "This is one small glass. Its step scatters from glass to glass by 0.6 to 1.2 V, depending on the layer, so only the mean of many is a prediction. A state's shares are as the DFT code divides it among the atoms, and another division would give other shares.", "zero_of_the_shifts": "The blank only adds HfO₂ to HfO₂, which should shift nothing, yet its vacuum step lies 0.26 ± 0.05 V from that of the stack with no layer, for an unknown cause. So the zero of these shifts is unsure by about that much, and those from the blank were mostly more negative than the measured ones.", "threshold_shift_of_all_cells_V": {"mean": -0.435, "standard_error": 0.077, "cells": 125, "mean_from_the_stack_with_no_layer": -0.174}, "r2SCAN": {"vacuum_step_hafnia_less_silica_eV": -1.215, "slab_gap_eV": 3.537, "highest_filled_state_shares": {"O": 0.58, "Si": 0.04, "Hf": 0.0, "Ga": 0.02, "Tl": 0.36}, "lowest_empty_state_shares": {"O": 0.54, "Si": 0.03, "Hf": 0.11, "Ga": 0.3, "Tl": 0.02}, "threshold_shift_V": -0.203, "largest_force_left_eV_per_angstrom": 0.051, "dopants": {"Ga": {"effective_coordination_number": 3.84, "oxygen_bond_angstrom": 1.847, "share_of_its_oxygens_on_Si": 0.56, "share_of_its_oxygens_on_Hf": 0.39}, "Tl": {"effective_coordination_number": 4.95, "oxygen_bond_angstrom": 2.792, "share_of_its_oxygens_on_Si": 0.86, "share_of_its_oxygens_on_Hf": 0.21}}, "Si_O_Si_bridges": 41, "oxygens_on_one_Si": 13, "O_O_bonds": 0}, "structure_from_the_learned_potentials": {"cell_angstrom": [10.5, 10.5, 29.0], "elements": "O O O O O O Si O O O O O Si Si O O Si O O Si O O Si Si O O O Si O Si Si O O O O O Si O O O Si O O Si Si Si O Si Si Si Si Si O O Si Si O O O O O Si O O Si O O O O O O O Hf O Hf Hf O Hf Hf Hf O Hf O O O O O O O Hf Hf O Hf Hf O O O O Hf O O O Hf O O O O Hf O O O O O Hf O O O Hf Hf Hf O Hf O O O Hf Hf O O O O O O O O O O Hf Hf O O O Hf O Ga Tl O O O Ga O O O Tl O Ga O Ga O Ga O Ga", "tags": "110111010000111101000011111101010110011010100010111110011111100110000001211121212222122121212111212211212112111221112111122221221122122221211122111111111111111111", "positions_angstrom": [[8.954, 3.36, 11.584], [5.395, 10.226, 12.68], [5.738, 10.232, 6.413], [1.711, 9.538, 19.888], [2.092, 5.344, 16.18], [5.005, 1.805, 10.178], [6.43, 6.566, 7.641], [4.976, 5.885, 11.3], [1.25, 0.537, 7.526], [0.655, 1.933, 5.406], [3.642, 8.702, 6.851], [6.142, 5.999, 9.163], [4.948, 2.843, 11.389], [6.373, 5.478, 10.65], [10.051, 1.295, 9.212], [5.472, 9.712, 10.129], [0.728, 7.141, 8.042], [2.07, 2.239, 9.645], [9.621, 7.134, 5.495], [8.644, 1.46, 8.38], [10.139, 5.967, 7.799], [3.02, 0.403, 5.733], [7.845, 7.231, 12.316], [7.465, 5.713, 15.143], [7.746, 5.929, 11.315], [7.327, 1.285, 11.538], [1.531, 1.642, 12.088], [2.046, 4.241, 15.013], [0.461, 9.756, 5.3], [5.35, 9.043, 11.605], [0.999, 1.764, 8.562], [3.971, 8.199, 11.676], [2.16, 6.698, 7.39], [0.787, 7.493, 9.625], [6.31, 3.787, 10.924], [4.944, 6.432, 6.927], [1.363, 0.512, 5.909], [7.754, 2.503, 9.238], [2.851, 0.132, 13.64], [7.773, 0.113, 8.154], [4.367, 0.36, 9.842], [8.379, 9.39, 5.984], [2.237, 4.961, 13.576], [7.14, 9.61, 7.041], [4.124, 10.233, 6.79], [3.674, 7.267, 7.562], [5.383, 2.286, 12.843], [10.28, 2.947, 6.39], [3.821, 6.9, 10.721], [2.161, 0.101, 12.191], [1.991, 2.858, 11.14], [7.791, 2.693, 10.834], [1.019, 4.094, 11.42], [0.056, 8.493, 7.446], [9.87, 8.713, 5.994], [6.39, 0.975, 12.827], [6.106, 2.514, 15.886], [3.16, 0.105, 10.878], [9.074, 8.194, 12.036], [2.516, 6.096, 11.086], [5.884, 5.478, 15.766], [9.252, 5.818, 6.443], [8.962, 2.128, 6.928], [7.594, 6.715, 13.844], [1.535, 5.439, 12.19], [9.746, 4.379, 5.799], [3.961, 7.389, 9.157], [6.796, 8.162, 7.704], [7.65, 5.815, 6.848], [4.055, 0.388, 8.284], [0.745, 3.134, 7.706], [3.487, 3.453, 11.462], [5.266, 6.748, 22.17], [8.806, 4.374, 19.842], [5.134, 0.501, 18.235], [8.835, 5.858, 18.218], [5.265, 2.864, 23.643], [6.988, 8.306, 19.643], [3.515, 4.16, 23.273], [1.782, 0.486, 18.419], [1.766, 2.865, 23.645], [7.016, 9.411, 23.271], [0.016, 0.381, 21.884], [7.015, 2.91, 21.689], [8.874, 1.759, 16.341], [5.268, 8.116, 23.641], [5.265, 0.057, 23.695], [4.64, 0.371, 16.036], [3.513, 2.91, 21.688], [1.662, 5.835, 18.092], [3.515, 9.411, 23.271], [8.541, 9.57, 19.552], [7.013, 4.16, 23.273], [0.082, 3.297, 19.589], [3.402, 9.731, 18.088], [3.481, 1.753, 18.094], [3.515, 0.382, 21.881], [6.964, 6.982, 18.165], [8.763, 6.747, 22.171], [0.019, 8.161, 21.684], [7.009, 10.175, 17.182], [8.874, 1.797, 19.979], [0.016, 9.408, 23.272], [1.779, 1.818, 20.047], [3.516, 5.633, 21.884], [8.821, 7.06, 19.991], [5.166, 1.741, 20.041], [1.765, 6.746, 22.169], [7.273, 0.69, 14.12], [1.617, 0.842, 16.219], [5.404, 4.378, 19.781], [8.766, 8.116, 23.642], [8.765, 0.057, 23.7], [7.117, 3.224, 19.635], [0.67, 3.399, 15.074], [8.509, 6.319, 16.229], [0.016, 2.908, 21.691], [8.725, 0.64, 18.248], [10.479, 8.484, 19.534], [3.655, 3.137, 19.516], [8.014, 4.229, 14.784], [5.266, 1.497, 22.17], [3.516, 8.16, 21.686], [1.765, 5.306, 23.696], [5.265, 5.306, 23.698], [5.317, 5.798, 18.3], [1.765, 1.497, 22.172], [8.767, 2.866, 23.646], [10.454, 4.617, 17.957], [4.211, 4.216, 17.632], [8.762, 5.306, 23.699], [7.014, 5.633, 21.883], [1.741, 7.033, 19.954], [7.019, 8.161, 21.685], [1.765, 8.115, 23.64], [7.018, 0.385, 21.883], [1.766, 0.056, 23.698], [3.45, 8.327, 19.556], [0.014, 4.16, 23.275], [0.153, 1.964, 18.079], [5.216, 7.017, 20.053], [0.066, 7.157, 17.987], [8.767, 1.498, 22.174], [0.013, 5.633, 21.885], [7.745, 3.234, 16.282], [10.306, 7.872, 14.821], [0.462, 6.563, 12.517], [1.958, 4.332, 19.455], [6.935, 1.765, 18.315], [6.434, 0.62, 15.697], [7.352, 4.336, 17.788], [3.321, 3.127, 15.127], [6.552, 8.07, 11.875], [9.701, 1.917, 13.279], [3.568, 6.844, 18.1], [0.258, 7.984, 11.302], [1.052, 9.48, 12.003], [0.222, 2.059, 16.186], [10.475, 9.955, 18.047], [4.86, 3.848, 15.945], [5.386, 9.512, 19.563], [3.14, 1.011, 15.191]]}, "structure_after_r2SCAN": {"cell_angstrom": [10.5, 10.5, 29.0], "elements": "O O O O O O Si O O O O O Si Si O O Si O O Si O O Si Si O O O Si O Si Si O O O O O Si O O O Si O O Si Si Si O Si Si Si Si Si O O Si Si O O O O O Si O O Si O O O O O O O Hf O Hf Hf O Hf Hf Hf O Hf O O O O O O O Hf Hf O Hf Hf O O O O Hf O O O Hf O O O O Hf O O O O O Hf O O O Hf Hf Hf O Hf O O O Hf Hf O O O O O O O O O O Hf Hf O O O Hf O Ga Tl O O O Ga O O O Tl O Ga O Ga O Ga O Ga", "tags": "110111010000111101000011111101010110011010100010111110011111100110000001211121212222122121212111212211212112111221112111122221221122122221211122111111111111111111", "positions_angstrom": [[9.006, 3.503, 11.434], [5.582, 10.238, 12.673], [5.738, 10.232, 6.413], [2.157, 9.853, 19.889], [2.523, 5.631, 16.16], [5.075, 1.808, 10.155], [6.43, 6.566, 7.641], [5.003, 5.892, 11.308], [1.25, 0.537, 7.526], [0.655, 1.933, 5.406], [3.642, 8.702, 6.851], [6.142, 5.999, 9.163], [5.017, 2.83, 11.379], [6.403, 5.503, 10.657], [10.048, 1.296, 9.208], [5.536, 9.719, 10.114], [0.728, 7.141, 8.042], [2.046, 2.262, 9.665], [9.621, 7.134, 5.495], [8.644, 1.46, 8.38], [10.139, 5.967, 7.799], [3.02, 0.403, 5.733], [7.981, 7.281, 12.247], [7.837, 5.92, 15.155], [7.78, 5.937, 11.318], [7.446, 1.34, 11.478], [1.551, 1.603, 12.095], [2.428, 4.496, 15.024], [0.461, 9.756, 5.3], [5.454, 9.057, 11.598], [0.999, 1.764, 8.562], [4.064, 8.225, 11.676], [2.16, 6.698, 7.39], [0.838, 7.517, 9.608], [6.344, 3.808, 10.902], [4.944, 6.432, 6.927], [1.363, 0.512, 5.909], [7.753, 2.54, 9.18], [3.059, 0.269, 13.642], [7.773, 0.113, 8.154], [4.425, 0.364, 9.833], [8.379, 9.39, 5.984], [2.525, 5.183, 13.562], [7.14, 9.61, 7.041], [4.124, 10.233, 6.79], [3.674, 7.267, 7.562], [5.506, 2.29, 12.828], [10.28, 2.947, 6.39], [3.868, 6.927, 10.725], [2.28, 0.119, 12.238], [2.03, 2.838, 11.182], [7.841, 2.76, 10.767], [1.117, 4.091, 11.586], [0.056, 8.493, 7.446], [9.87, 8.713, 5.994], [6.552, 1.009, 12.788], [6.48, 2.735, 15.915], [3.237, 0.135, 10.893], [9.158, 8.247, 11.82], [2.545, 6.128, 11.043], [6.277, 5.706, 15.819], [9.252, 5.818, 6.443], [8.962, 2.128, 6.928], [7.877, 6.856, 13.814], [1.654, 5.493, 12.23], [9.746, 4.379, 5.799], [3.961, 7.389, 9.157], [6.796, 8.162, 7.704], [7.65, 5.815, 6.848], [4.055, 0.388, 8.284], [0.745, 3.134, 7.706], [3.543, 3.396, 11.485], [5.721, 7.089, 22.166], [9.256, 4.704, 19.84], [5.574, 0.805, 18.243], [9.283, 6.161, 18.198], [5.72, 3.205, 23.64], [7.421, 8.602, 19.636], [3.97, 4.501, 23.27], [2.224, 0.798, 18.426], [2.221, 3.206, 23.642], [7.472, 9.752, 23.267], [0.471, 0.722, 21.881], [7.47, 3.251, 21.685], [9.274, 1.97, 16.334], [5.723, 8.457, 23.638], [5.72, 0.398, 23.692], [4.989, 0.599, 15.985], [3.968, 3.25, 21.685], [2.111, 6.141, 18.08], [3.971, 9.752, 23.267], [8.962, 9.876, 19.543], [7.468, 4.501, 23.27], [0.535, 3.621, 19.585], [3.851, 10.048, 18.106], [3.922, 2.064, 18.086], [3.971, 0.723, 21.878], [7.409, 7.272, 18.154], [9.218, 7.088, 22.168], [0.474, 8.502, 21.681], [7.36, 10.475, 17.203], [9.325, 2.12, 19.982], [0.471, 9.749, 23.269], [2.22, 2.146, 20.04], [3.972, 5.974, 21.881], [9.267, 7.379, 19.979], [5.619, 2.064, 20.028], [2.22, 7.087, 22.165], [7.501, 0.814, 14.051], [2.019, 1.108, 16.235], [5.854, 4.701, 19.764], [9.221, 8.456, 23.639], [9.22, 0.398, 23.697], [7.567, 3.551, 19.64], [1.052, 3.666, 15.121], [8.913, 6.568, 16.189], [0.471, 3.249, 21.688], [9.157, 0.942, 18.274], [10.925, 8.788, 19.524], [4.101, 3.452, 19.509], [8.38, 4.426, 14.824], [5.722, 1.838, 22.167], [3.972, 8.501, 21.683], [2.22, 5.647, 23.693], [5.72, 5.647, 23.694], [5.75, 6.104, 18.262], [2.22, 1.838, 22.169], [9.222, 3.207, 23.642], [10.908, 4.93, 17.958], [4.614, 4.514, 17.642], [9.217, 5.647, 23.696], [7.469, 5.974, 21.88], [2.179, 7.354, 19.944], [7.474, 8.502, 21.682], [2.22, 8.456, 23.636], [7.473, 0.726, 21.88], [2.221, 0.397, 23.695], [3.9, 8.64, 19.553], [0.47, 4.501, 23.272], [0.572, 2.278, 18.074], [5.664, 7.332, 20.038], [0.511, 7.465, 17.962], [9.222, 1.839, 22.171], [0.468, 5.974, 21.882], [8.122, 3.441, 16.343], [10.727, 8.002, 14.815], [0.53, 6.576, 12.542], [2.41, 4.654, 19.453], [7.398, 2.093, 18.314], [6.778, 0.843, 15.678], [7.81, 4.618, 17.788], [3.698, 3.387, 15.122], [6.628, 8.056, 11.868], [9.784, 2.397, 13.322], [4.007, 7.163, 18.089], [0.387, 7.996, 11.301], [1.254, 9.407, 12.125], [0.61, 2.302, 16.188], [10.911, 10.267, 18.072], [5.229, 4.073, 15.965], [5.833, 9.832, 19.577], [3.489, 1.192, 15.143]]}, "run_times": ["melt and quench of 2 cells with the learned potential PET-MAD, 64 runs (162 atoms): 3,101 to 7,456 s each on 4 vCPUs (AMD EPYC, Intel Xeon).", "r²SCAN relaxation, 126 runs (162 atoms): 112 to 1,014 s each on 16 vCPUs (AMD EPYC, Intel Xeon).", "HSE06 single point, 4 runs (162 atoms): 435 to 557 s each on 16 vCPUs (AMD EPYC)."]}